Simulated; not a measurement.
{"formula": "FeAl", "space_group": "P4/mmm", "property": "surface energy and work function", "of": {"face": "(1 1 0)", "termination": "FeAl, with FeAl at 2.16 Å beneath it as cut"}, "method": {"name": "r²SCAN on a slab", "program": "dft", "known_error": "In our r²SCAN tests on four faces of Fe and Ni, work functions were 0.25 to 1.0 eV too low, and Fe's mean surface energy matched measurement; other magnets' are untested."}, "notes": ["The slab was started in the crystal's magnetic order, and no other was tried at the face.", "The surface stress is rough: in our test on one face of a metal, it went from 0.8 to 1.9 N/m with the mesh and the thickness.", "The moments are sizes, for each element's outermost atoms, however deep those lie. Each is within a sphere whose radius is about 0.4 of its atom's shortest bond, so a change in that bond at the face changes the value by that alone.", "The cut breaks 34.2 Fe–Al (2.55 Å) bonds per nm², for the two new faces together.", "The slab is bare and stoichiometric. A learned potential (PET-OMat) chose its cut and starting positions, from which r²SCAN relaxed it. A reconstruction may have been missed, and no other thickness was tried.", "The remaining notes are on the crystal's structure and ground state.", "A real form can lie above another if it is made at high pressure or temperature. DFT can also misrank two forms, as r²SCAN puts rutile above anatase, and hcp Co above bcc.", "r²SCAN puts the magnetic metals Cr, Fe and Co too low in energy beside many of their compounds, so one that has been made can seem unstable, most of all where that element is among its competing phases.", "r²SCAN can give a metal moments that are too large, or that the real one lacks, and can choose the wrong order."], "values": {"surface_energy_J_per_m2": 1.8, "work_function_eV": 4.58, "tensile_surface_stress_averaged_over_directions_N_per_m": 1.6, "outer_atoms_move_out_from_slab_middle_A": {"Fe": -0.09, "Al": 0.19}, "moment_within_spheres_of_topmost_atoms_μB": {"Fe": 2.62}, "their_moment_within_spheres_in_the_crystal_μB": {"Fe": 2.27}}, "structure": {"cell": {"a": 3.052, "c": 2.711}, "sites": [["Fe", "1a", 0, 0, 0], ["Al", "1d", 0.5, 0.5, 0.5]], "relaxed_in": "r²SCAN", "starting_structure": "a measured one from the Crystallography Open Database", "slab": {"atoms": 12, "thickness_A": 12.9, "surface_cell": {"a": 2.71, "b": 4.32, "gamma": 90.0}}}, "ground_state": {"method": "r²SCAN", "program": "dft", "energy_above_hull_meV_per_atom": 45, "magnetic_order": "antiferromagnetic"}, "notes_on_the_results": {"notes": ["The remaining notes are on the crystal's structure and ground state.", "The crystal's relaxation began in space group Pm-3m with 2 atoms in the primitive cell, and didn't keep that symmetry.", "Another structure of this formula, one built by analogy with a form of FeGa, in space group R-3m, lies 34 meV per atom below the crystal."]}, "run_times": {"this_property": ["The learned potential PET-OMat, first guess at the structure, which DFT may not use (4 atoms): 9 s on 4 vCPUs (AMD EPYC).", "The learned potential PET-OMat, screening and relaxations of candidate slabs, 3 runs (at most 96 atoms): from 25 s (1 face) to 2.7 min (12 faces) on 16 vCPUs (AMD EPYC), summing to 3.6 min.", "r²SCAN relaxation in a fixed cell, 4 runs (spin-polarised, cell with vacuum): from 2.0 min (16 atoms, 81 k-points, 5 steps) to 12 min (32 atoms, 42 k-points, 4 steps) on 16 vCPUs, summing to 22 min.", "r²SCAN single point, 5 runs (spin-polarised): from 61 s (8 atoms, 2,200 k-points) to 6.3 min (32 atoms, 100 k-points, cell with vacuum) on 16 vCPUs, summing to 13 min.", "r²SCAN single point, 3 runs (4 atoms, spin-polarised): from 33 s (4,056 k-points) to 1.9 min (3,960 k-points) on 4 vCPUs, summing to 3.7 min.", "Together these used 11 vCPU-hours.", "These runs were for 4 cuts of its faces together."]}}